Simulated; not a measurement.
{"formula": "HfRhGa", "space_group": "P-62m", "property": "surface energy and work function", "of": {"face": "(1 1 -2 1)", "terminations": ["Rh, with Ga at 0.13 Å beneath it as cut", "2 Rh, with 2 Hf at 0.27 Å beneath it as cut"]}, "method": {"name": "r²SCAN on a slab", "program": "dft", "known_error": "In our r²SCAN tests, work functions were 0.2 eV too low on average and up to 0.7 (37 faces of 16 crystals), and five elements' mean surface energies within 21% of measurement; compounds' are untested."}, "notes": ["The surface stress is rough: in our test on one face of a metal, it went from 0.8 to 1.9 N/m with the mesh and the thickness.", "The cut breaks 14.7 Hf–Ga (2.92 to 3.00 Å), 11.4 Hf–Rh (2.77 to 2.83 Å), 8.1 Rh–Ga (2.58 to 2.66 Å), 4.9 Ga–Ga (3.24 Å), 4.9 Hf–Hf (3.24 Å) and 3.3 Rh–Rh (3.24 Å) bonds per nm², for the two new faces together.", "The slab's two sides differ, so its energy and stress are their means, and any pair of numbers is in the order of the terminations.", "The slab is bare and stoichiometric. A learned potential (PET-OMat) chose its cut and starting positions, from which r²SCAN relaxed it, with its middle held. A reconstruction may have been missed, and no other thickness was tried.", "The values leave out spin–orbit coupling."], "values": {"mean_surface_energy_J_per_m2": 1.73, "work_function_eV": [4.49, 4.21], "mean_tensile_surface_stress_averaged_over_directions_N_per_m": 2.2, "outer_atoms_move_out_from_slab_middle_A": [{"Rh": -0.44}, {"Rh": -0.12}]}, "structure": {"cell": {"a": 7.28, "c": 3.237}, "sites": [["Hf", "3f", 0.3894, 0, 0], ["Rh", "1a", 0, 0, 0], ["Rh", "2d", "1/3", "2/3", 0.5], ["Ga", "3g", 0.7239, 0, 0.5]], "relaxed_in": "r²SCAN", "starting_structure": "a calculated one from the Materials Project", "slab": {"atoms": 45, "thickness_A": 12.1, "surface_cell": {"a": 7.97, "b": 7.97, "gamma": 104.6}}}, "ground_state": {"method": "r²SCAN", "program": "dft", "energy_above_hull_meV_per_atom": 0, "magnetic_order": "none"}, "run_times": {"this_property": ["The learned potential PET-OMat, first guess at the structure, which DFT may not use (9 atoms): 14 s on 4 vCPUs (AMD EPYC).", "The learned potential PET-OMat, screening and relaxations of candidate slabs, 3 runs (at most 112 atoms): from 50 s (1 face) to 3.2 min (10 faces) on 16 vCPUs (AMD EPYC), summing to 5.5 min.", "r²SCAN relaxation in a fixed cell, 6 runs (cell with vacuum): from 49 s (18 atoms, 60 k-points, 6 steps) to 5.2 min (54 atoms, 24 k-points, 6 steps) on 16 vCPUs, summing to 13 min.", "r²SCAN single point, 8 runs: from 44 s (18 atoms, 136 k-points, cell with vacuum) to 4.1 min (54 atoms, 51 k-points, cell with vacuum) on 16 vCPUs, summing to 15 min.", "r²SCAN single point, 3 runs (9 atoms): from 2.0 min (1,323 k-points) to 2.2 min (1,530 k-points) on 4 vCPUs (AMD EPYC), summing to 6.2 min.", "Together these used 9.4 vCPU-hours.", "These runs were for 6 cuts of its faces together."]}}